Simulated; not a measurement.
{"material": "amorphous Si₁₂Ge₇Se₆₈S₁₃", "family": "selector and phase-change alloys", "design": {"base": "Se", "second": "Ge", "second_percent": 7, "third": "S", "third_percent": 13, "fourth": "Si", "fourth_percent": 12}, "nominal_atomic_percent": {"Ge": 7.0, "S": 13.0, "Se": 68.0, "Si": 12.0}, "method": "One cell of this glass, which learned potentials quenched from the melt and DFT then relaxed. One cell's values scatter about the glass's. The melts were cooled under a load, which was chosen to bring six trial glasses near their measured densities. So fast a quench leaves more disorder than a real glass has, and the composition may really crystallise or unmix. VASP then calculated the cells in r²SCAN+rVV10 at one k-point, without spin. A cell counts as relaxed if no force is over 0.15 eV/Å. A learned potential proposes how the ions follow a strain or a field, and directions in which it slides are pinned. That can leave one cell's modulus a fifth too high. The moduli are Voigt's averages, an upper bound. Neighbours are counted within 0.4 Å of the sum of their covalent radii but not across four-membered rings, and their means are over the atoms. The mean bond length averages each kind of bond's median. The formation energy is from the elements' crystals and molecules, whose runs had their own cutoff and k-meshes, with no correction. The electrons' responses are plain r²SCAN's. The spectrum is of independent electrons on a finer mesh, with the empty bands raised by HSE06's shift. Tauc's line is fitted where α is 100,000 to 400,000 per cm. The index is at 1550 nm, from that spectrum alone. The index leaves out the defects' absorption, below the Tauc gap or under 0.25 eV in r²SCAN. A nearly gapless cell's index can be a fifth from the others'.", "check_against_measurements": {"summary": "Against measurements on chalcogenide films and glasses, this method's mean error, and its root-mean-square error in a change, were: density 3% low and 4% (32 cases, and 1 with no value); Young's modulus 14% low and 20% (32 cases); index 7% high and 11% (18 cases); dielectric constant κ 4% high and 24% (8 cases, and 2 with no value); Tauc gap 22% low and 29% (27 cases). Over amorphous materials of all sorts, they were 1% high and 2% for 50 bond lengths, and 1% high and 13% for 53 coordination numbers. Between like materials the Tauc gap did no better than predicting no change. There were too few cases to judge dielectric constant κ. No formation energy or thermal conductivity was compared.", "properties": {"density": {"bar": "met", "least_change_taken_as_resolved": "10%"}, "Young's modulus": {"bar": "missed, with an error in a change of 20%, against a bar of 13% and 44% for predicting no change", "least_change_taken_as_resolved": "22%"}, "refractive index": {"bar": "missed, with an error in a change of 11%, against a bar of 3.5% and 22% for predicting no change", "least_change_taken_as_resolved": "13%"}, "mean bond length": {"bar": "missed, with an error in a change of 2.7% among films, against a bar of 2% and 22% for predicting no change", "least_change_taken_as_resolved": "4%"}, "mean coordination number": {"bar": "missed, with an error in a change of 13% (15% among films), against a bar of 10% and 69% for predicting no change", "least_change_taken_as_resolved": "17%"}}, "failed": {"Tauc gap, between like materials": "an error in a change of 29%, against a bar of 9% and 24% for predicting no change"}}, "atoms_in_the_cell": {"Ge": 7, "S": 13, "Se": 68, "Si": 12}, "density_g_per_cm3": 3.587, "youngs_modulus_gpa": 10.676, "mean_coordination": 2.38, "mean_bond_length_angstrom": 2.303, "formation_energy_ev_per_atom": -0.187, "static_dielectric_constant": 6.268, "refractive_index": 2.268, "tauc_gap_ev": 1.827, "bulk_modulus_gpa": 9.134, "shear_modulus_gpa": 4.09, "electronic_dielectric_constant": 5.172, "hse06_gap_between_levels_at_gamma_ev": 2.075, "failures": [], "structure_from_the_learned_potential": {"cubic_cell_side_angstrom": 14.513, "positions_angstrom": {"Ge": [[9.391, 0.347, 7.528], [14.01, 6.145, 7.881], [10.6, 10.494, 3.369], [3.07, 8.792, 0.329], [1.585, 7.193, 5.351], [12.098, 5.808, 14.078], [14.116, 5.331, 11.277]], "S": [[2.542, 14.044, 7.373], [12.708, 9.764, 3.123], [8.592, 6.947, 10.618], [5.561, 9.542, 9.024], [13.057, 13.334, 10.609], [9.648, 8.695, 2.47], [10.626, 4.192, 0.244], [12.118, 7.961, 0.181], [8.699, 6.963, 14.199], [9.43, 14.211, 5.37], [12.222, 6.323, 3.345], [5.089, 9.538, 5.361], [14.156, 7.712, 6.317]], "Se": [[10.037, 12.758, 8.415], [9.159, 0.795, 13.674], [3.602, 2.47, 6.117], [0.536, 4.067, 7.359], [11.699, 5.7, 8.246], [7.61, 3.015, 6.831], [14.47, 3.953, 5.112], [9.276, 5.62, 5.263], [12.569, 12.277, 13.797], [10.965, 2.05, 8.131], [5.068, 6.84, 2.615], [0.04, 1.849, 12.214], [12.678, 12.557, 5.57], [1.472, 5.325, 3.89], [4.587, 14.411, 10.275], [8.641, 2.171, 2.177], [5.838, 13.091, 13.64], [3.274, 8.905, 12.449], [8.969, 10.171, 12.105], [4.624, 10.156, 1.498], [12.937, 0.374, 5.699], [13.45, 2.235, 2.413], [4.824, 0.896, 4.843], [7.129, 0.384, 2.151], [9.734, 13.972, 11.778], [2.349, 0.933, 2.458], [1.635, 1.192, 6.205], [7.157, 1.041, 7.975], [7.644, 7.358, 4.89], [3.328, 6.509, 1.015], [0.978, 5.654, 13.186], [10.257, 5.244, 3.216], [5.893, 5.602, 12.521], [6.647, 6.82, 6.911], [3.098, 6.946, 7.175], [3.146, 12.376, 4.145], [4.761, 2.619, 0.273], [7.602, 3.932, 12.567], [7.434, 4.214, 1.802], [6.746, 9.384, 12.481], [0.936, 9.754, 0.471], [7.736, 9.828, 8.445], [5.783, 12.555, 7.042], [1.668, 12.464, 12.461], [0.658, 6.853, 9.817], [1.772, 9.05, 3.873], [8.256, 4.438, 8.618], [6.353, 13.343, 11.308], [3.204, 3.068, 1.977], [5.078, 2.191, 10.185], [11.875, 1.107, 3.708], [9.685, 10.501, 5.557], [8.57, 11.796, 0.739], [10.334, 12.527, 2.185], [11.893, 6.023, 11.752], [14.068, 4.67, 0.256], [3.39, 1.542, 13.263], [14.097, 3.123, 10.317], [9.627, 2.931, 9.821], [12.429, 1.513, 13.161], [4.774, 5.458, 6.486], [10.783, 7.701, 7.472], [0.368, 0.779, 1.214], [3.217, 2.96, 11.436], [11.056, 9.291, 9.23], [6.241, 8.477, 1.417], [2.558, 10.519, 7.377], [14.161, 9.828, 11.409]], "Si": [[4.836, 10.482, 7.275], [10.462, 12.526, 6.19], [11.699, 8.081, 2.261], [1.429, 10.208, 12.784], [13.974, 12.02, 12.018], [4.042, 13.523, 5.928], [8.624, 4.848, 14.422], [11.95, 13.931, 12.352], [7.722, 13.833, 0.197], [3.113, 10.327, 5.148], [7.485, 7.22, 12.438], [9.005, 8.994, 10.161]]}}, "structure_relaxed_by_dft": {"cubic_cell_side_angstrom": 14.535, "positions_angstrom": {"Ge": [[9.393, 0.376, 7.551], [14.048, 6.102, 7.88], [10.647, 10.541, 3.346], [3.091, 8.818, 0.359], [1.586, 7.161, 5.33], [12.1, 5.798, 14.083], [14.137, 5.318, 11.259]], "S": [[2.578, 13.944, 7.401], [12.743, 9.839, 2.965], [8.51, 6.923, 10.622], [5.599, 9.494, 9.014], [13.122, 13.436, 10.639], [9.659, 8.741, 2.469], [10.644, 4.197, 0.289], [12.092, 7.978, 0.092], [8.732, 6.944, 14.202], [9.403, 14.252, 5.38], [12.25, 6.383, 3.267], [5.118, 9.49, 5.35], [14.179, 7.67, 6.303]], "Se": [[10.04, 12.782, 8.407], [9.092, 0.791, 13.564], [3.608, 2.382, 6.22], [0.534, 4.006, 7.361], [11.733, 5.653, 8.26], [7.639, 3.027, 6.774], [14.425, 3.971, 5.107], [9.387, 5.649, 5.305], [12.728, 12.545, 13.9], [11.025, 1.997, 8.213], [5.011, 6.807, 2.675], [14.517, 1.962, 12.313], [12.701, 12.73, 5.526], [1.489, 5.266, 3.902], [4.687, 14.466, 10.208], [8.619, 2.197, 2.285], [5.927, 12.995, 13.565], [3.218, 8.891, 12.487], [8.936, 10.128, 12.182], [4.699, 10.13, 1.514], [12.886, 0.537, 5.679], [13.236, 2.414, 2.365], [4.827, 0.863, 4.866], [7.15, 0.377, 2.111], [9.771, 13.904, 11.781], [2.162, 1.192, 2.65], [1.667, 1.078, 6.26], [7.16, 1.082, 7.962], [7.729, 7.362, 4.995], [3.36, 6.521, 0.987], [0.948, 5.681, 13.184], [10.296, 5.291, 3.199], [5.892, 5.524, 12.617], [6.641, 6.767, 6.963], [3.101, 6.854, 7.137], [3.191, 12.356, 4.133], [4.739, 2.405, 0.277], [7.631, 3.89, 12.605], [7.432, 4.227, 1.825], [6.71, 9.347, 12.565], [0.999, 9.894, 0.542], [7.773, 9.882, 8.518], [5.819, 12.509, 7.056], [1.744, 12.502, 12.432], [0.606, 6.909, 9.828], [1.787, 9.022, 3.849], [8.347, 4.441, 8.587], [6.413, 13.356, 11.246], [3.208, 3.156, 1.897], [5.184, 2.237, 10.231], [11.749, 1.221, 3.719], [9.838, 10.518, 5.57], [8.622, 11.827, 0.719], [10.308, 12.605, 2.218], [11.881, 5.879, 11.744], [14.098, 4.761, 0.301], [3.339, 1.478, 13.207], [14.212, 3.116, 10.283], [9.608, 2.897, 9.85], [12.31, 1.681, 13.058], [4.801, 5.402, 6.429], [10.82, 7.673, 7.534], [0.237, 0.954, 1.333], [3.245, 2.949, 11.412], [11.07, 9.225, 9.334], [6.279, 8.401, 1.543], [2.583, 10.449, 7.358], [14.112, 9.922, 11.549]], "Si": [[4.864, 10.431, 7.265], [10.491, 12.601, 6.181], [11.704, 8.138, 2.174], [1.428, 10.265, 12.849], [14.042, 12.15, 12.071], [4.077, 13.476, 5.931], [8.636, 4.836, 14.46], [11.987, 14.05, 12.35], [7.743, 13.849, 0.158], [3.149, 10.289, 5.125], [7.461, 7.179, 12.482], [8.989, 8.961, 10.225]]}}, "run_times": ["melt and quench on a learned NEP in LAMMPS, and an anneal on PET-MAD-S 1.6, 6 runs (100 atoms): 1,399 to 1,495 s each on 4 vCPUs (AMD EPYC).", "r²SCAN+rVV10 relaxation in VASP, 6 runs (100 atoms): 438 to 1,115 s each on 16 vCPUs (AMD EPYC, Intel Xeon).", "r²SCAN response to a field in VASP, 4 runs (100 atoms): 1,103 to 2,213 s each on 16 vCPUs (AMD EPYC, Intel Xeon).", "r²SCAN+rVV10 force constants in VASP, 4 runs (100 atoms): 539 to 843 s each on 16 vCPUs (AMD EPYC, Intel Xeon).", "r²SCAN+rVV10 elastic constants in VASP, with no result: 1,137 s on 16 vCPUs (AMD EPYC).", "HSE06 levels in VASP, 4 runs (100 atoms): 191 to 354 s each on 16 vCPUs (AMD EPYC, Intel Xeon).", "r²SCAN optical spectrum in VASP, 4 runs (100 atoms): 413 to 1,045 s each on 16 vCPUs (AMD EPYC, Intel Xeon).", "r²SCAN+rVV10 elastic constants in VASP, 5 runs (100 atoms): 1,081 to 2,140 s each on 16 vCPUs (AMD EPYC, Intel Xeon)."]}